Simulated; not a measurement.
{"formula": "Ba3SnP3", "space_group": "P2_1/c", "property": "point defect", "of": {"defect": "C on P's site", "site": ["P", "4e", 0.1664, 0.1322, 0.433]}, "method": {"name": "r²SCAN+rVV10 supercell at one k-point, searched from several starting structures in PBEsol, corrected for its size, and set against HSE06's band edges", "program": "VASP 6.6.1, with our DFT code for the band edges and the permittivity, and pydefect 0.10.1 for the correction", "known_error": "Twenty-four acceptors' levels were 0.26 eV from measured ones on average, and mostly too deep, and localised holes were up to 0.8 eV too deep; formation energies were 0.5 eV off for Schottky and Frenkel pairs, nearly all in halides, and a like calculation of neutral oxygen vacancies was 0.8 eV off."}, "caution": "Some of these results are doubtful; see the notes after them.", "structure": {"cell": {"a": 8.819, "b": 12.697, "c": 8.625, "beta": 114.23}, "sites": [["Ba", "4e", 0.0001, 0.1648, 0.0088], ["Ba", "4e", 0.2321, 0.5696, 0.2016], ["Ba", "4e", 0.4396, 0.2053, 0.821], ["Sn", "4e", 0.3354, 0.5062, 0.8616], ["P", "4e", 0.1664, 0.1322, 0.433], ["P", "4e", 0.2574, 0.6972, 0.8749], ["P", "4e", 0.3407, 0.0314, 0.0806]], "relaxed_in": "r²SCAN+rVV10", "starting_structure": "a calculated one from the Materials Project"}, "values": {"host_band_gap_eV": 1.38, "stable_charges": [1, 0, -1], "transition_levels": [{"charges": "+1/0", "above_valence_band_eV": null, "below_conduction_band_eV": null}, {"charges": "0/-1", "above_valence_band_eV": 0.33, "below_conduction_band_eV": 1.04}], "formation_energy_with_fermi_level_at_valence_band_top_eV": {"+1": 3.48, "0": 3.6, "-1": 3.93}, "formation_energy_with_fermi_level_in_mid_gap_eV": 3.24, "growth_for_these_energies": {"favours_the_defect": "most", "chemical_potentials_from_elements_at_0_K_eV": {"C": 0.0, "P": -0.91}, "in_equilibrium_with": ["elemental C", "solid Ba₅P₄ from the Materials Project", "solid BaSn₂ from the Materials Project"]}, "unpaired_electrons": {"+1": 0, "0": 1, "-1": 0}}, "ground_state": {"method": "r²SCAN+rVV10", "program": "our DFT code", "energy_above_hull_meV_per_atom": 0, "magnetic_order": "none"}, "notes_on_the_results": {"notes": ["Charges from +1 to −1 were calculated, in a supercell of 56 atoms whose images lie 9.5 Å apart. There, at one mean-value k-point, away from Γ, VASP relaxed twelve defect structures with PBEsol, and then, with r²SCAN+rVV10, the best at each charge that the defect held. A relaxation stops, often at its first step in the second functional, once it is predicted to gain under 4 meV more in the first or 8 meV in the second, and that gain is counted. One that runs out of steps may have up to 50 meV left. The size correction (after Kumagai and Oba) uses a static permittivity of 21 to 28 by axis. Of three sites it is on the one that is lowest at a charge of −1, by 0.04 and 0.06 eV in PBEsol. Its other charges were started only there, and on another site its levels may differ.", "Aligned by the mean electrostatic potential, HSE06's valence-band top lies 0.21 eV below r²SCAN+rVV10's, and its conduction-band bottom 0.17 eV above r²SCAN+rVV10's, whose gap is 1.00 eV with the supercell's settings. These values leave out spin–orbit coupling, which hardly changes the ground state's gap. Unless it is said below, a deep level stays put while those edges move, so its depth changes by that edge's shift.", "The level (+1/0) isn't settled, since if the localised hole comes out too deep, it comes out too near the valence band. The crossing (+1/−1) doesn't depend on that, and lies 0.23 eV above the valence-band top. At the level (0/−1) the hole is localised on and around one C (one with 5 Ba and 1 Sn neighbours), though it is at the point of spreading. Its energy is taken from the orbital that it empties, in the distorted cell with that orbital filled, since r²SCAN would spread it out, and moves with the valence-band top from r²SCAN to HSE06. In our tests holes that spread this far over their neighbours came out 0.2 to 0.3 eV too deep in a cell of the usual size. So this acceptor may really be shallow.", "At a charge of −1, it has 1 Sn at 2.14 Å, where P had 1 Sn at 2.54 Å. At a charge of +1, it has 1 P at 1.68 Å, where P had 1 Sn at 2.54 Å (of which 1 Sn is now 4.13 Å away), and lies 2.4 Å off the site. At a charge of 0 the defect has the localised hole. 21% of its orbital is on one C, with 16% on one Sn and 13% in all on two P, up to 6.4 Å away. The C's bond to Sn, of 2.14 Å, hardly changes, and its 5 bonds to Ba, of 2.77 to 3.32 Å, change by between −0.09 and +0.15 Å.", "The following capture's numbers are only for information, and aren't settled, since the carrier is loosely trapped, and in GaN such a one's emission came out 0.8 eV too low. At a charge of 0 the defect can capture an electron from the conduction-band bottom, which frees 1.05 eV. The atoms then move, by 2.5 amu^½ Å in mass-weighted distance, and give 0.22 eV to phonons, so the emission peaks at 0.83 eV. Of that relaxation, 0.09 eV is the correction for the cell's size, mostly for the ions' polarisation beyond it. The motion and its forces are only those within the cell. By the forces that set off that motion, the phonons' mean energy is 29 meV, and so the Huang–Rhys factor is 7.5. That makes the band 0.19 eV wide at half its height in the cold, and 0.26 eV at 300 K. The two states' parabolas cross 0.77 eV up, which is the classical barrier to capture without light. Any error in HSE06's gap passes into these energies.", "These numbers aren't settled, and are only for information. Counted from the valence-band top, the runs put the level (+1/0) at 0.12 eV.", "The charge 0 is stable by only 0.11 eV, which is within this method's error, so it may not be stable at all. At a charge of +1 it has moved so far that it is really an interstitial beside a vacancy. Only the nearest neighbours are listed, so longer bonds may be left out.", "The remaining notes are on the crystal's structure and ground state.", "At its size, the gap in r²SCAN+rVV10 is typically 20 to 40% too narrow, by our tests, and can be under half the real one."]}, "run_times": {"this_property": ["Our DFT code, r²SCAN single point (28 atoms, 12 k-points): 24 s on 4 vCPUs (AMD EPYC).", "Our DFT code, r²SCAN single point (28 atoms, 48 k-points): 22 s on 16 vCPUs (AMD EPYC).", "Our DFT code, r²SCAN single point with band energies, 3 runs (28 atoms, 12 k-points): from 11 s (bands at 10 k-points) to 31 s (bands at 49 k-points) on 16 vCPUs (AMD EPYC), summing to 57 s.", "Our DFT code, HSE06 single point with band energies (28 atoms, 10 k-points, bands at 6 k-points): 6.3 min on 32 vCPUs (AMD EPYC).", "Our DFT code, r²SCAN single point with band energies (28 atoms, 24 k-points, bands at 4 k-points): 14 s on 16 vCPUs (AMD EPYC).", "Our DFT code, r²SCAN DFPT Γ-point phonons, permittivity and Born charges with their ground state (28 atoms, 32 k-points, further k-points of its own for the field's response): 6.4 min on 16 vCPUs (AMD EPYC).", "pydefect, finite-size charge corrections, 20 runs: 2 to 4 s each on 4 vCPUs, summing to 54 s.", "Its runs, timed or not, include those on the perfect crystal, and any on an element, but not those behind its hull of competing phases."]}}